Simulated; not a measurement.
{"material": "amorphous Si₅₁B₂₅Zn₂₄ oxide", "family": "silicate glasses and oxynitrides", "design": {"base": "Si", "second": "B", "second_percent": 25, "third": "Zn", "third_percent": 24, "fourth": null, "fourth_percent": 0, "nitrogen": 0}, "nominal_atomic_percent": {"B": 9.49, "O": 62.05, "Si": 19.35, "Zn": 9.11}, "method": "The learned potential PET-MAD-S 1.6 cooled 6 melts of about 101 atoms (starting temperature 4100 to 4400 K) at 110 to 120 K/ps, with its pressure corrected to DFT's, to 45% of their starting temperature, and then to 300 K in a few ps. r²SCAN+rVV10 then relaxed each glass's atoms and volume at 0 K. Springs kept the hot anions from pairing. So fast a quench leaves more disorder than a real glass has, and the composition may really crystallise or unmix. VASP then calculated the cells in r²SCAN+rVV10 at one k-point, without spin. A cell counts as relaxed if no force is over 0.15 eV/Å. A learned potential proposes how the ions follow a strain or a field, and directions in which it slides are pinned. That can leave one cell's modulus a fifth too high. The moduli are Voigt's averages, an upper bound. Neighbours are counted within 1.32 times the cation's usual distance to its three nearest anions, and their means are over the cations. The mean bond length averages each kind of bond's median. The formation energy is from the elements' crystals and molecules, whose runs had their own cutoff and k-meshes, with no correction. The electrons' responses are plain r²SCAN's. The spectrum is of independent electrons on a finer mesh, with the empty bands raised by HSE06's shift. Tauc's line is fitted where α is 30,000 to 200,000 per cm, and no gap is given where it ends well below the cells' lowest transitions. The index is at 633 nm, from ε∞ in a finite field, with that spectrum's dispersion.", "check_against_measurements": {"summary": "Against measurements on dense films and bulk glasses of oxides and oxynitrides, this method's mean error, and its root-mean-square error in a change, were: density 1% low and 5% (45 cases); Young's modulus 18% low and 21% (29 cases); index 1% high and 3% (34 cases); dielectric constant κ 3% low and 37% (76 cases); Tauc gap 13% low and 23% (31 cases, and 1 with no value). Over amorphous materials of all sorts, they were 1% high and 2% for 50 bond lengths, and 1% high and 13% for 53 coordination numbers. No formation energy or thermal conductivity was compared.", "properties": {"density": {"bar": "met", "least_change_taken_as_resolved": "12%"}, "Young's modulus": {"bar": "missed, with an error in a change of 21% (23% among films), against a bar of 11% and 64% for predicting no change", "least_change_taken_as_resolved": "26%"}, "refractive index": {"bar": "missed, with an error in a change of 4.1% among films, against a bar of 3.5% and 19% for predicting no change", "least_change_taken_as_resolved": "7%"}, "dielectric constant κ": {"bar": "missed, with an error in a change of 37% (45% among films), against a bar of 15% and 90% for predicting no change", "least_change_taken_as_resolved": "57%"}, "Tauc gap": {"bar": "missed, with an error in a change of 23%, against a bar of 9% and 39% for predicting no change", "least_change_taken_as_resolved": "26%"}, "mean bond length": {"bar": "missed, with an error in a change of 2.7% among films, against a bar of 2% and 22% for predicting no change", "least_change_taken_as_resolved": "4%"}, "mean coordination number": {"bar": "missed, with an error in a change of 13% (15% among films), against a bar of 10% and 69% for predicting no change", "least_change_taken_as_resolved": "17%"}}}, "density_g_per_cm3": {"mean": 2.687, "standard_error": 0.071, "cells": 6}, "youngs_modulus_gpa": {"mean": 49.198, "standard_error": 3.987, "cells": 5}, "refractive_index": {"mean": 1.534, "standard_error": 0.02, "cells": 4}, "static_dielectric_constant": {"mean": 5.234, "standard_error": 0.325, "cells": 4}, "tauc_gap_ev": {"mean": 5.146, "standard_error": 0.124, "cells": 4}, "mean_coordination": {"mean": 3.696, "standard_error": 0.011, "cells": 6}, "mean_bond_length_angstrom": {"mean": 1.653, "standard_error": 0.004, "cells": 6}, "formation_energy_ev_per_atom": {"mean": -2.59, "standard_error": 0.006, "cells": 6}, "reuss_lower_bound_on_youngs_modulus_gpa": 38.26, "neighbours": {"B": {"O": {"number": 2.983, "median_distance_angstrom": 1.369}}, "O": {"B": {"number": 0.46, "median_distance_angstrom": 1.369}, "Si": {"number": 1.245, "median_distance_angstrom": 1.62}, "Zn": {"number": 0.556, "median_distance_angstrom": 1.962}}, "Si": {"O": {"number": 4.0, "median_distance_angstrom": 1.62}}, "Zn": {"O": {"number": 3.8, "median_distance_angstrom": 1.962}}}, "spectrum": {"note": "Near and below the gap it includes the defect states that so fast a quench leaves.", "photon_energy_ev": [4.1, 4.6, 5.1, 5.6, 6.1, 6.6, 7.1, 7.6, 8.1], "epsilon_2": [0.0, 0.0, 0.004, 0.05, 0.089, 0.201, 0.269, 0.379, 0.493]}, "notes_on_the_results": {"remarks": ["Cell 1 gave no elastic constants. They came out unstable, which this method's noise can cause.", "HSE06's highest filled and lowest empty levels at Γ, which may be a defect's, lie 5.15, 5.26, 5.21, 5.20 eV apart in the cells. It puts the six levels on each side of the gap 1.31 eV further apart, on average, than r²SCAN does.", "Tauc's line is fitted to the cells' mean r²SCAN spectrum of independent electrons, raised by that much, where α is 30,000 to 200,000 cm⁻¹. α first reaches 10,000 cm⁻¹ at 5.90 eV and 100,000 cm⁻¹ at 7.80 eV.", "The cells' own indices are 1.572, 1.498, 1.564, 1.500, and those cells' mean density is 2.659 g/cm³."]}, "run_times": ["melt and quench on the learned potential PET-MAD-S 1.6 (with VASP's single points, to correct its pressure), 6 runs (98 to 105 atoms): 4,717 to 7,916 s each on 4 vCPUs (AMD EPYC, Intel Xeon).", "r²SCAN+rVV10 relaxation in VASP, 6 runs (98 to 105 atoms): 676 to 3,741 s each on 16 vCPUs (AMD EPYC, Intel Xeon).", "r²SCAN response to a field in VASP, 4 runs (98 to 105 atoms): 1,430 to 1,856 s each on 16 vCPUs (AMD EPYC).", "r²SCAN+rVV10 force constants in VASP, 4 runs (98 to 105 atoms): 1,370 to 2,034 s each on 16 vCPUs (AMD EPYC).", "r²SCAN+rVV10 elastic constants in VASP, with no result: 2,344 s on 16 vCPUs (AMD EPYC).", "HSE06 levels in VASP, 4 runs (98 to 105 atoms): 167 to 319 s each on 16 vCPUs (AMD EPYC, Intel Xeon).", "r²SCAN optical spectrum in VASP, 4 runs (98 to 105 atoms): 524 to 994 s each on 16 vCPUs (AMD EPYC, Intel Xeon).", "r²SCAN+rVV10 elastic constants in VASP, 5 runs (98 to 105 atoms): 1,663 to 3,380 s each on 16 vCPUs (AMD EPYC, Intel Xeon).", "r²SCAN response to a field in VASP (again, by damped steps, as the Born charges had missed their sum rule) (98 atoms): 2,920 s on 16 vCPUs (Intel Xeon)."]}